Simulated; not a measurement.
{"formula": "BiF4", "space_group": "I4/mmm", "property": "lattice thermal conductivity", "of": {"temperature_K": 300}, "method": {"name": "harmonic phonons by finite displacements in r²SCAN+rVV10", "program": "Our DFT code for the forces and phonopy 4.13 for the interpolation, with our own scripts for the force constants and sums", "known_error": "In our tests of r²SCAN, 11 of 136 crystals with a measured structure had an imaginary mode, and in 7 crystals whose lowest mode was at 20i to 73i cm⁻¹, VASP's lay within 9 cm⁻¹ of it."}, "notes": ["Wavevectors q are in the reciprocal axes of the conventional cell.", "The vibrations are calculated without spin–orbit coupling, which can shift them with such heavy atoms.", "The remaining notes are on the crystal's structure and ground state.", "The gap of a halide in r²SCAN+rVV10 is typically 25 to 35% too narrow, by our tests."], "caution": "Some of these results are doubtful; see the notes after them.", "structure": {"cell": {"a": 5.336, "c": 10.536}, "sites": [["Bi", "2a", 0, 0, 0], ["Bi", "2b", 0, 0, 0.5], ["F", "16m", 0.2327, 0.2327, 0.1143]], "relaxed_in": "r²SCAN+rVV10", "starting_structure": "a calculated one from the Materials Project"}, "values": {"conductivity_W_per_m_K": null}, "ground_state": {"method": "r²SCAN+rVV10", "program": "our DFT code", "energy_above_hull_meV_per_atom": 110, "magnetic_order": "none"}, "notes_on_the_results": {"notes": ["No conductivity was calculated, since the Boltzmann equation needs every phonon to be real.", "There are imaginary modes at 4 of the 4 wavevectors that were calculated. The lowest calculated mode is 137i cm⁻¹ at the zone-boundary point q = (0, 0, 1). It has 100% of its kinetic energy on F, and moves the atoms mostly perpendicular to c. F moves furthest. So the crystal would distort at 0 K, unless zero-point motion prevents it. Heat can make such a structure stable, which harmonic phonons can't show.", "The remaining notes are on the crystal's structure and ground state.", "Another structure of this formula, one from Alexandria in space group I4_1/amd, lies 46 meV per atom below the crystal."]}, "run_times": {"this_property": ["Our DFT code, r²SCAN+rVV10 single point (10 atoms, 6×6×6 k-mesh): 7 s on 4 vCPUs (AMD EPYC).", "Our DFT code, r²SCAN+rVV10 single point, 26 runs: from 5 s (10 atoms, 6×6×6 k-mesh) to 23 s (20 atoms, 108 k-points) on 16 vCPUs, summing to 4.4 min.", "Our DFT code, r²SCAN DFPT permittivity and Born charges with their ground state (10 atoms, 5×5×5 k-mesh, further k-points of its own for the field's response): 13 s on 16 vCPUs (Intel Xeon).", "phonopy, phonon spectrum and thermal properties from given force constants (10 atoms): 3 s on 4 vCPUs (AMD EPYC).", "phonopy, phonon density of states from given force constants (10 atoms): 2 s on 4 vCPUs (AMD EPYC).", "Together these used 74 vCPU-minutes."]}}